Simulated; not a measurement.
{"title": "A matched pair for the selective deposition of Ru: Ru(tmm)(CO)₃, with no inhibitor, on Pt(111) and on SiO₂", "precursor": "Ru(tmm)(CO)₃ [tricarbonyl(trimethylenemethane)ruthenium]", "co-reactant": "H₂ [hydrogen]", "series": ["Selective deposition: Ru(tmm)(CO)₃ [tricarbonyl(trimethylenemethane)ruthenium], with no inhibitor, on two surfaces. The first is each member in turn, and the second is amorphous SiO₂ with 4.1 OH per nm²", "Selective deposition: each precursor, with no inhibitor, on two surfaces. The first is bare Pt(111), and the second is amorphous SiO₂ with 4.1 OH per nm²"], "method": "Plane-wave PAW DFT, on periodic slabs. Learned potentials quenched any glass and proposed the poses and paths, and r²SCAN+rVV10 refined the lowest, so it gives the structures, bond lengths and charges. The other functionals' energies are single points on those structures, with hybrids only where the slab has a gap. A lower pose or path may exist, and only a few sorts of first reaction were searched.", "known_errors": "Such calculations failed our test of whether they predict a measured selectivity. A kinetic rule, which we fixed beforehand, turned their energies into a call of growth on one surface, on the other, or with no selectivity. It was right for 22 of 50 published cases (44%), where always saying “no selectivity” is right for 25. Of the 25 selective cases it got 6 and had 3 backwards, and it called 9 of the other 25 selective. Where all the functionals agreed it was right for 19 of 38. On 24 further cases it got 11, as does that same guess. This tests the slabs, the energies and that rule together, and says nothing of any one energy's accuracy. The simpler comparisons of rates that are given here weren't tested themselves, and neither they nor the methods' agreement should be read as a forecast of whether or where a film grows. Each surface is one small, ideal patch, which is taken to stay as it is. A rate is that of the most reactive site that was found, however scarce, so a face with few such sites can seem as reactive as one with many. Steps, grain boundaries, dirt, later reactions, the precursor's decomposition in the gas and the growth of nuclei are left out, so a ratio of first steps' rates isn't a film's selectivity. This method's transition states missed our check against measurements: r²SCAN+rVV10 put 18 of 19, mostly of small molecules on silicon and metals, lower against the gas than experiments do, and was off by 0.38 eV on average (76% of their mean size, or 3.7 decades in a rate at 250 °C), and rev-vdW-DF2 by 0.30 eV (59%). A second check judged r²SCAN+rVV10's mean errors by pass marks that we fixed beforehand. Its measurements are mostly of small molecules, and its desorptions mostly of weakly bound ones, near 200 K. The 55 free-energy barriers to desorption from metals were 22% off, mostly too high, which passes, but is no better than guessing one value for all (rev-vdW-DF2 was 30% off, mostly too low, and misses). Without Au and Ag r²SCAN+rVV10's error is 32%, which would miss. The 31 on bare oxides and graphite were 18% off, which passes (rev-vdW-DF2 was 29% off, and misses). The 20 prefactors of desorption were 1.5 decades off, mostly too high, which only just passes, but is no better than guessing one value for all. The 16 free-energy barriers to a first reaction on metals were 26% off, mostly too low, which misses (rev-vdW-DF2 was 26% off, mostly too low, and misses). The 14 free-energy barriers to a layer's decomposition on metals were 51% off, mostly too high, which misses, and is no better than guessing one value for all (rev-vdW-DF2 was 50% off, and misses). The worst was four times too high, in a perfect layer that left its fragments no free site, and 3 more layers gave no value. The 10 chances that a precursor reacts at a collision were 4.2 decades off, too high in 8, which misses, and is no better than guessing one value for all (rev-vdW-DF2 was 4.0 decades off, too high in 8, and misses). About half of those references are our estimates from the dose that saturates a face, whereas the calculation is for its best site. The 12 chances that H₂ or CH₄ reacts at a collision with a metal were 1.6 decades off, too high in 12, which passes (rev-vdW-DF2 was 1.0 decades off, too high in 10, and passes). The 43 full layers' densities were 27% off, which misses. On metals the outcome was right for 42 of 43 molecules that react on heating, and 18 of 27 that leave whole, which misses. Another 5 of its slowest cases hadn't ended. No rate was checked for a precursor of Mo, Ru or Hf, on a native oxide, or for any precursor on a layer. The SiO₂ slab isn't in its lowest form. The values here count from the slab as it was prepared, unless they say otherwise.", "definitions": "Energies are electronic ones, in eV, with no zero-point term. A binding energy, a top and a reaction energy count from the surface and the molecule apart, and are negative where they lie lower. A reaction's top is its highest saddle, or what stands in for one, and its products may lie higher still. Its barrier is that top above the whole molecule's bound state, as it's given. No barrier was searched between that state and the gas or a path's start, so the desorption barrier is taken as the binding's size. A reaction's values are those of the site where its path was followed, and its product may lie lower at another. A table of the fastest reaction's rates takes each method's own fastest at each temperature. A star marks what is bound to the surface, and ·H a molecule or ligand that has taken up a hydrogen.", "rates": {"about": "Rates are by transition-state theory, from each named method's energies on r²SCAN+rVV10's structures, with a value for each temperature. The spread is the range of the methods' logarithms. rev-vdW-DF2 and optB88-vdW are close kin, so their agreement shows little. Gases are ideal, with their translation, rigid rotation, symmetry number and spin. Calculated vibrations are r²SCAN+rVV10's harmonic ones, of the whole molecule and of the surface's light atoms that it engages. A small imaginary one counts as real, and any under 50 cm⁻¹ is raised to that. Estimated vibrations come from a rule of ours, which turns a gas's rigid motions into soft vibrations and is fitted to calculated ones, so their prefactors are only typical ones. On 919 calculated states, most of them outside that fit, it misses the free energy's thermal part by 12% on average (about 13-fold in a rate at 280 °C), and by far more with bulky ligands, so it's shifted to match a like calculated state where there is one. Where H₂ meets a precursor's fragment, the estimate for a top or an added product is instead the median of the like calculated ones, which misses those by 7% on average. Every site is taken to cover 0.2 nm², to match the calculated one, to ignore its neighbours and to trap each molecule that strikes it while it's empty. Desorption follows from that by detailed balance. “At once” marks a constant over kT/h, about 10¹³ s⁻¹, where this theory fails and no spread is given. A reaction's rate is how fast an unreacted site is converted for good, if that were its only reaction. A product can fall back until its by-product leaves, or until a further step uses it up, which is assumed to take a second. Only the time that a site spends unreacted is counted, so a rate can exceed that step's. A reaction with no barrier, whose product lies below the bound molecule, is taken straight from the gas, with no wait as that molecule, so its rate is an upper limit. An H atom that splits off an arriving molecule on a metal is assumed not to return. The rate includes the wait for a molecule, so it can't exceed the collisions, and methods that all reach that limit may still differ on the barrier. Tunnelling, other conformers and a weakly bound molecule's free gliding are left out, so the spread isn't the whole error. These are single steps on an ideal face, and not rates of growth.", "celsius": [150, 250, 350], "pressures_Pa": {"precursor": 10, "co-reactant": 100}}, "surfaces": {"Pt(111)": {"is": "bare Pt(111)", "work_function_eV": {"r²SCAN+rVV10": 5.82}}, "SiO₂": {"is": "amorphous SiO₂ with 4.1 OH per nm²", "note": "This is one patch of 1.5 nm² of one glass, whose sites differ from each other and from other patches'. It has strained small rings, and hollows about 5 Å deep.", "its_form_here": "These are the values of another form of the surface, 0.02 eV below the prepared one in r²SCAN+rVV10, to which it relaxed once a molecule was taken off.", "slab's_band_edges_from_the_vacuum_eV": {"r²SCAN+rVV10": {"highest_filled": -7.92, "lowest_empty": -1.73}, "HSE06-D3(BJ)": {"highest_filled": -8.86, "lowest_empty": -1.55}}}}, "precursor_on_the_clean_surfaces": {"Pt(111)": {"cell": "1.07 nm², 64 atoms before the gas, 3×3 k-points and 570 eV", "doubts": ["Some of these results are doubtful; see the notes after them."], "whole_molecule": {"held_by": "4 bonds between its C and the face's Pt and 4 bonds between its Ru and the face's Pt", "shortest_distances_Å": {"its C to the face's Pt": 2.03, "its Ru to the face's Pt": 2.57}, "its_most_stretched_bond": "Ru–C, by 75%", "bader_charge_of_the_bound_molecule_e": 0.16, "binding_energy_eV": {"r²SCAN+rVV10": -3.96, "rev-vdW-DF2": -3.3, "optB88-vdW": -3.35, "spread": "0.66 eV (17%)"}, "vibrations": "calculated", "desorption": {"log10_prefactor_per_second_at_250_C": 19.2, "log10_rate_constant_per_second": {"r²SCAN+rVV10": [-27.4, -18.4, -12.4], "rev-vdW-DF2": [-19.5, -12.0, -7.0], "optB88-vdW": [-20.0, -12.5, -7.4], "spread": [7.9, 5.4]}}}, "fastest_reaction_by_r²SCAN+rVV10_at_250_C": {"equation": "Ru(tmm)(CO)₃ → C₇H₅O₃Ru* + H*, by C–H scission", "doubts": ["Some of these results are doubtful; see the notes after them."], "sort": "scission of one of its C–H bonds", "lengths_at_its_top_Å": {"C–H, parting": 1.53}, "bader_charge_of_the_gas's_atoms_at_its_end_e": 0.03, "barrier_eV": {"r²SCAN+rVV10": 0.94, "rev-vdW-DF2": 0.97, "optB88-vdW": 1.14, "spread": "0.20 eV (21%)"}, "top_eV": {"r²SCAN+rVV10": -3.03, "rev-vdW-DF2": -2.33, "optB88-vdW": -2.21, "spread": "0.82 eV (27%)"}, "reaction_energy_eV": {"r²SCAN+rVV10": -3.61, "rev-vdW-DF2": -2.88, "optB88-vdW": -2.78, "spread": "0.83 eV (23%)"}, "vibrations": "calculated and estimated", "log10_prefactor_per_second_at_250_C": 13.4, "notes_on_the_results": {"doubts": ["By r²SCAN+rVV10 at 250 °C its H could return within a second, so its rate holds only if that H is carried off."]}}, "log10_rate_of_the_fastest_reaction_per_site_per_second": {"r²SCAN+rVV10": [3.0, 4.1, 4.1], "rev-vdW-DF2": [2.6, 4.0, 4.1], "optB88-vdW": [0.6, 3.1, 4.0], "spread": [2.4, 1.0, 0.1]}, "other_reactions": [{"equation": "Ru(tmm)(CO)₃ → Ru(tmm)(CO)₂* + CO*", "doubts": ["Some of these results are doubtful; see the notes after them."], "r²SCAN+rVV10": {"top_eV": -3.7, "reaction_energy_eV": -3.88}, "notes_on_the_results": {"doubts": ["At 250 °C its product mostly falls back.", "Its reaction energy is that of a lower form of the product, to which no way was calculated."]}}], "notes_on_the_results": {"doubts": ["The bound molecule has a bond far longer than in the gas (Ru–C, by 75%), so it's only loosely called whole. Its binding, and the barriers that count from it, are those of a molecule that has already opened or partly come apart.", "The program warned of the electronic state or energy of the bound molecule (unconfirmed nonmagnetic state)."]}}, "SiO₂": {"cell": "1.45 nm², 101 atoms before the gas, 1×1 k-points and 540 eV", "whole_molecule": {"held_by": "1 hydrogen bond between its O and the face's H", "shortest_distances_Å": {"its O to the face's H": 2.04}, "bader_charge_of_the_bound_molecule_e": 0.04, "binding_energy_eV": {"rev-vdW-DF2": -0.73, "optB88-vdW": -1.06, "HSE06-D3(BJ)": -0.93, "ωB97M-V": -0.89}, "vibrations": "calculated", "desorption": {"log10_prefactor_per_second_at_250_C": 17.6, "log10_rate_constant_per_second": {"r²SCAN+rVV10": [8.8, 10.5, 11.6], "rev-vdW-DF2": [10.3, 11.7, 12.7], "optB88-vdW": [6.3, 8.5, 9.9], "HSE06-D3(BJ)": [7.9, 9.8, 11.0], "ωB97M-V": [8.4, 10.2, 11.4], "spread": [4.0, 3.2, 2.8]}}}, "fastest_reaction_by_r²SCAN+rVV10_at_250_C": {"equation": "O–H* + Ru(tmm)(CO)₃ → O–Ru(CO)₃(tmm·H)*", "doubts": ["Some of these results are doubtful; see the notes after them."], "sort": "addition of the face's O–H to its tmm ligand and its Ru", "lengths_at_its_top_Å": {"O–H, parting": 1.51, "H–C, forming": 1.3, "Ru–O, forming": 3.41}, "bader_charge_of_the_gas's_atoms_at_its_end_e": 0.73, "barrier_eV": {"r²SCAN+rVV10": 1.03, "rev-vdW-DF2": 0.96, "optB88-vdW": 0.96, "HSE06-D3(BJ)": 1.05, "ωB97M-V": 1.02, "spread": "0.09 eV (9%)"}, "top_eV": {"r²SCAN+rVV10": 0.17, "rev-vdW-DF2": 0.24, "optB88-vdW": -0.1, "HSE06-D3(BJ)": 0.12, "ωB97M-V": 0.13, "spread": "0.34 eV (200%)"}, "reaction_energy_eV": {"r²SCAN+rVV10": -1.23, "rev-vdW-DF2": -1.05, "optB88-vdW": -1.39, "HSE06-D3(BJ)": -1.19, "ωB97M-V": -1.33, "spread": "0.34 eV (28%)"}, "vibrations": "calculated", "log10_prefactor_per_second_at_250_C": 12.0, "notes_on_the_results": {"doubts": ["By r²SCAN+rVV10 at 250 °C its product mostly falls back, so its rate rests on the assumed further step, and would be higher if that is quicker.", "Its reaction energy is that of a lower form of the product, to which no way was calculated."]}}, "log10_rate_of_the_fastest_reaction_per_site_per_second": {"r²SCAN+rVV10": [-3.4, -3.8, -5.5], "rev-vdW-DF2": [-4.3, -5.5, -6.9], "optB88-vdW": [-0.3, -2.2, -4.2], "HSE06-D3(BJ)": [-2.8, -4.1, -5.8], "ωB97M-V": [-3.0, -3.0]}, "other_reactions": [{"equation": "Ru(tmm)(CO)₃ → Ru(tmm)(CO)₂* + CO", "doubts": ["Some of these results are doubtful; see the notes after them."], "r²SCAN+rVV10": {"top_eV": 1.03, "reaction_energy_with_the_by_product_in_the_gas_eV": 0.93}, "notes_on_the_results": {"doubts": ["Its saddle is very loose, or another motion's."]}}]}}, "co_reactant_on_the_clean_surface": {"Pt(111)": {"cell": "1.07 nm², 64 atoms before the gas, 3×3 k-points and 570 eV", "doubts": ["Some of these results are doubtful; see the notes after them."], "whole_molecule": {"held_by": "no bond or hydrogen bond, going by distances", "shortest_distances_Å": {"its H to the face's Pt": 2.55}, "bader_charge_of_the_bound_molecule_e": -0.01, "binding_energy_eV": {"r²SCAN+rVV10": -0.08, "rev-vdW-DF2": -0.05, "optB88-vdW": -0.07, "spread": "0.03 eV"}, "vibrations": "calculated", "desorption": {"log10_prefactor_per_second_at_250_C": 11.1, "log10_rate_constant_per_second": {"r²SCAN+rVV10": [11.1, 11.1, 11.1], "rev-vdW-DF2": [11.4, 11.4, 11.3], "optB88-vdW": [11.2, 11.2, 11.2], "spread": [0.3, 0.3, 0.2]}}}, "fastest_reaction_by_r²SCAN+rVV10_at_250_C": {"equation": "H₂ → H* + H* (one of its paths)", "doubts": ["Some of these results are doubtful; see the notes after them."], "sort": "a reaction in which its H–H bond parts", "bader_charge_of_the_gas's_atoms_at_its_end_e": -0.01, "reaction_energy_eV": {"r²SCAN+rVV10": -1.05, "rev-vdW-DF2": -0.78, "optB88-vdW": -0.69, "spread": "0.36 eV (34%)"}, "vibrations": "calculated", "notes_on_the_results": {"doubts": ["No barrier was found on the path to its product. By r²SCAN+rVV10 at 250 °C its H could return within a second, so its rate holds only if that H is carried off."]}}, "log10_rate_of_the_fastest_reaction_per_site_per_second": {"r²SCAN+rVV10": [6.3, 6.2, 6.2], "rev-vdW-DF2": [6.3, 6.2, 6.2], "optB88-vdW": [6.3, 6.2, 6.2], "spread": [0.0, 0.0, 0.0]}, "other_reactions": [{"equation": "H₂ → H* + H* (one of its paths)", "doubts": ["Some of these results are doubtful; see the notes after them."], "r²SCAN+rVV10": {"top_eV": -0.06, "reaction_energy_eV": -1.05}, "notes_on_the_results": {"doubts": ["Its saddle is very loose, or another motion's."]}}], "notes_on_the_results": {"doubts": ["The program warned of the electronic state or energy of the bound molecule (unconfirmed nonmagnetic state)."]}}}, "comparison": {"about": "These are calculated steps on ideal slabs, and no forecast of whether or where a film grows, even where the methods agree. A rule that we built on such steps called 22 of 50 published cases of selective deposition rightly (44%), where always saying “no selectivity” gets 25. What follows comes from the same states as the rates above. The precursor's uptake is how often an empty site gains it for at least a second. Where the bound molecule stays that long, every collision is assumed to count, less any that a calculated saddle before that state turns back. Otherwise it's the collisions times the chance of its likeliest reaction that leaves its central atom there. It has a range where a product can fall back or carry that atom off, or where the whole molecule, if it ignored its neighbours, would fill most sites but leaves within a second, as the further step that uses that state up takes a second or no time. Where r²SCAN+rVV10 has a by-product leave within that second, its calculated exit is the further step, and gives no range.", "log10_of_the_precursor's_uptake_on_Pt(111)_over_that_on_SiO₂": {"r²SCAN+rVV10": [7.6, 8.0, "7.0 to 9.6"], "rev-vdW-DF2": [8.5, "7.9 to 9.6", "7.5 to 11.0"], "optB88-vdW": [4.5, "4.7 to 6.4", "4.8 to 8.3"], "spread": [4.0, 3.3, 2.7]}, "at_250_C": "By r²SCAN+rVV10, on Pt(111) the precursor binds by 4.0 eV and stays, and is assumed to be taken up at every collision, which is an upper limit, as any barrier on its way in is left out. On Pt(111) its bound state already has a bond far longer than in the gas, and so is partly reacted. On SiO₂ the precursor is taken up by reacting (O–H* + Ru(tmm)(CO)₃ → O–Ru(CO)₃(tmm·H)*), at about 10^-4 s⁻¹. Its calculated uptake is at least tenfold faster on Pt(111) by all 3 methods."}, "run_times": {"about": "Measured hours of all the calculations that this pair draws on, most of which other records share. A card is a GPU.", "programs": ["dft", "dft", "PET-MAD-S 1.6.0", "dft-python", "simple-dftd3 1.7"], "r²SCAN+rVV10": {"core_hours": 759.46, "card_hours": 0.11}, "rev-vdW-DF2": {"core_hours": 69.59}, "optB88-vdW": {"core_hours": 69.24}, "HSE06-D3(BJ)": {"core_hours": 5.19, "card_hours": 0.09}, "ωB97M-V": {"core_hours": 29.33, "card_hours": 0.23}, "searches, and other runs": {"core_hours": 236.33, "card_hours": 0.2}}}